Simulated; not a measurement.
{"film": "amorphous In₂O₃", "defect": "an oxygen vacancy", "method": "Plane-wave PAW DFT in VASP 6.6.1, with the potentials In_d, Ga_d_GW, Zn, O and H, at 450 eV, in a periodic amorphous cell of about 72 metal atoms, made self-consistent at the one k-point (¼, ¼, ¼). Each run begins with a rough one in PBEsol, which in a charged cell gives a BRMIX warning, as it starts from neutral atoms. Every run is a single point at a structure that r²SCAN relaxed in our DFT code, in a cell that a learned potential had quenched. A defect's structure is a minimum from a search about one site. It needn't be the lowest there, nor its charge the stable one. The cell has one defect for about 100 O, and a uniform background cancels any charge. Its O are matched to the perfect film's by the least movement, which also names any vacant site, and a distance from the defect is from the nearest of that site and its H. r²SCAN and LAK are meta-GGAs, and HSE06 is a screened hybrid. A quadrupole coupling, as NMR sees it, is C_Q = eQV_zz/h, where V_zz is the largest principal value in size of the electric field gradient at the nucleus, with the atoms at rest and no spin. η is that tensor's asymmetry, from 0 to 1, and near 1 the sign of C_Q means little. Q is 2.85783 for ²H, −25.58 for ¹⁷O, 772 for ¹¹⁵In, 107 for ⁷¹Ga and 122 for ⁶⁷Zn, in mb (Pyykkö, Mol. Phys. 116, 1328, 2018), the last good to 8%. The cores are frozen, so their polarisation is left out. The atoms described are any H, any hydroxyl's O, the nearest metal to any H on metal and, where electrons are trapped, the nearby metal or pair of metals whose spheres gain most s electrons in r²SCAN. Beside an H, those must also match the metals that hold the electrons in our DFT code. If that leaves no O or no metal, the most changed one is added, which is that within 4 Å whose 1s level the defect moves most, up or down. In, Ga and Zn count as bonded to O within 2.65, 2.35 and 2.5 Å, and to H within 2.45, 2.2 and 2.25, and H to O within 1.3.", "film's_making": "The film is modelled by 7 cubic, periodic and stoichiometric cells of 180 atoms, with no surface and no hydrogen of their own. A learned potential cooled each from a melt, at 30 K/ps from 1,900 to 700 K, at no pressure. Most compositions were cooled more slowly, but those like this one then tend to crystallise. 5 more of this film's cells were dropped for beginning to crystallise. r²SCAN relaxed the cells to zero pressure, though a cube keeps a shear stress of about 1 GPa, and aged them: it put a vacancy (neutral, and +2) or a proton at each O, or a hydride beside each metal atom, relaxed, undid that and relaxed again, and kept any form that was over 0.04 eV lower with no O–O or metal–metal bond. A wider search can still find lower ones. A sputtered or ALD film isn't made so, and its structure may differ.", "known_errors": "Against PySCF's r²SCAN with all electrons in 11 small molecules, the gradients at In, Ga and Zn were on average 10 to 12% too small with the usual potentials, and 2 to 4% with semicore ones, which free the next s and p shells. With either they were about 4% too small at O, and 3% too large at H. In four cells of amorphous InGaZnO₄, semicore potentials raised In's by 10%, Ga's by 9% and Zn's by 4%. No value here is corrected for that. In five defects' cells with the usual potentials, a cutoff of 600 eV or four k-points moved an element's in r²SCAN by under 1% on average. No larger cell was tried, and no second code has repeated a film.", "lab_check": "Against seven measured couplings of Zn, Ga and O in crystalline oxides and hydroxides, r²SCAN's median miss was 20%, which misses our bar of 15%, LAK's 20% and HSE06's 18%. r²SCAN's were 20 to 26% too small at three Ga, 43% at the one Zn, and up to 17% too large at three O. With semicore potentials, which we tried afterwards, its median miss was 18%. We found none at In or H, or in a film.", "series": "Quadrupole couplings: oxygen vacancies in amorphous In₂O₃", "cell": {"name": "cell 6, site 162", "atoms_with_no_defect": "In72 O108", "side_Å": 13.45, "film's_density_g/cm³": 6.77}, "charge": "0", "metals_about_the_vacant_site_in_the_perfect_film": "In4", "atoms_within_4_Å_of_the_defect_or_described_below,_by_their_numbers_in_this_cell,_xyz_in_Å": "the vacant site: 0.00 0.00 0.00; In 53: 1.17 -0.69 -1.28; In 18: -1.55 0.20 -1.44; In 17: -1.21 -1.45 1.32; O 157: 2.70 0.49 -0.14; In 40: 1.73 1.59 1.56; O 100: 0.60 -2.41 1.51; O 105: -2.47 -1.63 -0.40; O 90: -2.43 1.77 -0.30; O 122: 1.08 0.07 2.87; O 112: -2.04 0.14 2.35; O 162: -0.13 2.31 2.12; O 124: -0.74 1.96 -2.48; O 151: -0.67 -0.95 -3.06; O 132: 1.75 0.05 -3.19; O 120: 1.97 -2.50 -2.04; O 136: 2.05 3.35 0.24; In 50: -0.62 1.01 3.76", "about_this_form": ["This form is a minimum in r²SCAN, but not in HSE06. Relaxing it in HSE06 in our DFT code led to another structure, with a move of 0.8 Å and a formation energy about 0.1 eV lower. All values here, HSE06's included, are at r²SCAN's structure.", "In r²SCAN this form's highest filled level lies over the conduction edge or within 0.3 eV of it, so in a larger cell the band may take its electrons."], "nuclei": [{"nucleus": "¹⁷O of atom 100", "is": "the most changed O within 4 Å", "neighbours_(and_how_many_O_each_metal_has)": "In at 2.05 Å (4 O), In at 2.09 Å (5 O), In at 2.10 Å (6 O)", "from_the_defect_Å": 2.91, "in_the_perfect_film": "In at 2.05 Å (5 O), In at 2.07 Å (5 O), In at 2.09 Å (6 O)", "moved_from_there_Å": 0.16, "in_the_perfect_film_in_r²SCAN": {"C_Q_MHz": 4.57, "η": 0.7}, "C_Q_MHz": {"r²SCAN": -4.45, "LAK": -4.17, "HSE06": 4.68}, "η": {"r²SCAN": 0.96, "LAK": 0.92, "HSE06": 0.98}}, {"nucleus": "¹¹⁵In of atom 53", "is": "a metal with a share of the trapped electrons", "neighbours": "O at 2.12, 2.13, 2.24 and 2.57 Å; nearest metal In at 2.86 Å", "from_the_defect_Å": 1.87, "in_the_perfect_film": "O at 2.06, 2.06, 2.06, 2.21 and 2.36 Å; nearest metal In at 3.10 Å", "moved_from_there_Å": 0.19, "s_electrons_gained_in_r²SCAN": 0.13, "in_the_perfect_film_in_r²SCAN": {"C_Q_MHz": -302, "η": 0.3}, "C_Q_MHz": {"r²SCAN": -264, "LAK": -280, "HSE06": -287}, "η": {"r²SCAN": 0.26, "LAK": 0.24, "HSE06": 0.25}}, {"nucleus": "¹¹⁵In of atom 18", "is": "a metal with a share of the trapped electrons", "neighbours": "O at 2.14, 2.16, 2.19, 2.22 and 2.29 Å; nearest metal In at 2.86 Å", "from_the_defect_Å": 2.12, "in_the_perfect_film": "O at 2.13, 2.16, 2.16, 2.19, 2.19 and 2.32 Å; nearest metal In at 3.10 Å", "moved_from_there_Å": 0.23, "s_electrons_gained_in_r²SCAN": 0.05, "in_the_perfect_film_in_r²SCAN": {"C_Q_MHz": 98, "η": 0.67}, "C_Q_MHz": {"r²SCAN": -148, "LAK": -140, "HSE06": -155}, "η": {"r²SCAN": 0.31, "LAK": 0.4, "HSE06": 0.31}}], "other_atoms_within_4_Å": {"columns": "the atom (and its neighbours), its distance from the defect in Å, C_Q in MHz in the perfect film in r²SCAN, the same here in r²SCAN, LAK and HSE06, and η here in r²SCAN", "rows": ["In 17 (4 O, was 5 O) 2.30 228 -224 -222 -240 0.03", "O 157 (In4) 2.74 1.82 2.40 2.24 2.48 0.28", "In 40 (5 O, was 6 O) 2.82 -217 293 289 311 0.54", "O 105 (In4) 2.98 5.08 4.97 4.66 5.25 0.51", "O 90 (In3, was In4) 3.02 4.22 4.77 4.35 5.09 0.22", "O 122 (In3) 3.06 3.28 3.98 3.61 4.28 0.48", "O 112 (In4) 3.11 2.68 3.39 3.19 3.51 0.71", "O 162 (In3) 3.14 5.60 5.69 5.19 5.99 0.40", "O 124 (In4) 3.24 3.51 3.14 2.97 3.44 0.47", "O 151 (In4) 3.27 -2.75 -2.48 -2.29 -2.51 0.65", "O 132 (In4) 3.64 2.20 2.14 1.97 2.28 0.46", "O 120 (In4) 3.78 -2.43 -2.05 -1.84 -2.12 0.38", "O 136 (In3, was In4) 3.94 -3.90 -4.41 -4.11 -4.69 0.72", "In 50 (6 O) 3.95 -157 -150 -148 -158 0.68"]}, "run_times": ["r²SCAN ground state, with core levels and field gradients, in VASP, 2 runs (179 to 180 atoms): 550 to 815 s each on 16 vCPUs (AMD EPYC).", "LAK ground state, with core levels and field gradients, in VASP (179 atoms): 816 s on 16 vCPUs (AMD EPYC).", "HSE06 ground state, with core levels and field gradients, in VASP (179 atoms): 3,488 s on 16 vCPUs (AMD EPYC)."]}